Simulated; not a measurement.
{"series": "Guests put into the same voids of amorphous Zr₄₁Si₁₁N₄₈, in which only the guest changes", "guest": "Be", "host": "amorphous Zr₄₁Si₁₁N₄₈", "what": "One extra Be atom, put in turn into each cell's roomiest void and the roomiest that lies 4.5 Å or more from that, and the lowest way that was found out of the place in which it comes to rest. That can be the site of a host atom, which it has pushed away. These are single hops, often uphill or with neighbours moving too, and not a path across the film.", "method": "Plane-wave PAW DFT in our DFT code, in neutral cells at the host's own lattice, with a Gaussian smearing of 0.1 eV and no vibrational terms. r²SCAN relaxed the atoms to about 0.025 eV/Å, and ran climbing-image elastic bands to 0.06, at the one k-point (¼, ¼, ¼) and without the program's default test that a top has only one unstable direction. Its energies are single points with a search for lower electronic states, on a shifted 2×2×2 mesh, with a smooth cutoff centred on 510 eV, and are extrapolated to no smearing. PBEsol and RPBE have the same structures, scaled to the host's volume in that functional, with no relaxation or search of their own, so a very low barrier can come out negative. They start from r²SCAN's state, or for a foreign guest from V to Ni afresh, with a moment on it.", "search": "The learned potential PET-MAD-S 1.6 let the guest fall, up to six times, to any lower state that it found within 2 Å or behind a barrier under 0.3 eV. It then pulled it in up to 16 directions until it rested in a well 2 Å or more away, and relaxed up to six of those paths. r²SCAN ran up to four of the lowest. From r²SCAN's start, another learned potential then made bands to up to 32 points around the guest, and r²SCAN ran up to three of the lowest. Where r²SCAN met a lower start, both searches proposed again from there, for up to six rounds in all. r²SCAN's lowest band from the last start that moves the guest 1.8 Å or more is given, with any that ends in a well preferred.", "definitions": "The solution energy is the cell's with the guest, less the host's and that of an atom of the guest's element. Where the host relaxed to a lower state once the guest was taken out, that state is the reference (host_settled_by_eV). The barrier is the path's top over its start, and the top over the element is the sum of those two. Any settling of the glass along the path counts in its top and end. An element's reference is its crystal, relaxed in each functional: hexagonal close-packed Be. A rate is (kT/h) exp(−barrier/kT), with that prefactor assumed, for a guest that is already at the start. It ignores the hop back, and so is no rate of diffusion. Neighbours lie within 0.45 Å of the sum of the two covalent radii. Charges and volumes are Bader's, and are null where the program warned of unstable basins at or beside the guest, and for Be, whose charges proved erratic. Moments are Hirshfeld's, and in a host that is otherwise no magnet a small one on the cell alone may be an artefact. atoms_near lists those within 3.6 Å of the guest, by their x, y and z from it in Å. band is at the one k-point, and gives each image's distance of the guest from its start in Å, and its energy in eV. Of the other bands, an unfinished one was usually stopped as too high, so its top is no saddle, and one to no well ends under 0.05 eV below its top. band's_warnings are the program's own codes. estimated_change_at_a_relaxed_volume_eV comes from the pressures and the bulk modulus, and isn't included in any value.", "lab_check": "This missed its check. It rests on three loose measurements of Cu's activation energy, with a mark of 25% on average. The last probably includes the energy of solution, and our mean top over the element is 58% under it. We found no value that we could use for amorphous Ta–N, Ta–Si–N, Ti–Si–N, W–N or a carbide. In 32 scored cases in metallic glasses the same barrier was on average 53% off, and too low in all. So these single hops' barriers and rates shouldn't be taken for those of long-range diffusion. No solution energy was checked.", "known_errors": "Sites differ, so in nitrides and carbides a case's mean solution energy has a standard error of about 0.24 eV (34% of its typical size), and its mean barrier one of 0.23 eV (18%). In other hosts those are 0.16 eV (26%) and 0.18 eV (16%). A missed path leaves a barrier too high, and a missed site leaves a solution energy too high and usually its barrier too low. A settling of the glass that no run exposed counts as binding, and leaves a solution energy too low. The later rounds of the search lowered the first round's top by over 0.1 eV in 161 of 791 voids. In 5% of hops the motion across the top is chiefly the host's, so the barrier of the guest's own step may differ. In 15 cases, a search twice as hard from another seed moved 90 solution energies by a mean of 0.24 eV (31% of their mean size): 22 down and 14 up by over 0.1 eV, and at worst by 2.0. It moved 88 barriers by a mean of 0.29 eV (22% of their mean size): 22 down and 24 up by over 0.1 eV, and at worst by 2.5. It moved those 15 cases' mean barriers by a mean of 0.16 eV (12% of their mean size). Going from the one k-point to the mesh moved 1309 barriers of voids and vacancies by a mean of 0.05 eV (5% of their mean size), and a 3×3×3 mesh then moved 16 voids' barriers by a mean of 0.02 eV (1% of their mean size). VASP's r²SCAN, on the same structures, differed from 23 barriers by a mean of 0.005 eV (0.5% of their mean size). The test of a top's order left 13 voids' barriers unchanged, 12 of them in metallic glasses. Three more, in trial cells of nitrides, gave no comparison, as the repeat found a lower start. No larger cell was tried.", "the_host": {"cells": "3 periodic cells with no surface, chosen from four or five for a low energy and no strong Bragg peak, though so small a cell can be partly ordered or demixed. Learned potentials quenched them from the melt (NEP89, under 1 GPa, at about 100 and 500 K/ps; PET-MAD-S 1.6 at about 200 K/ps), with springs to keep hot anions from pairing. The learned PET-MAD-S 1.6 annealed each briefly and kept whichever of 430 or more local disturbances, swaps of unlike atoms among them, lowered it, and r²SCAN relaxed it to about zero stress. Such a glass can still settle further, and a deposited film can be more porous, less pure or crystalline.", "atoms_in_a_cell": {"N": 54, "Si": 12, "Zr": 46}, "in_r²SCAN_without_spin": {"density_g_cm3": 5.44, "one_cell's_rough_bulk_modulus_GPa": 140, "states_at_the_Fermi_level_per_eV_and_atom": 0.15}}, "over_the_voids": {"solution_energy_eV": {"count": 6, "mean": {"r²SCAN": -0.21, "PBEsol": -0.48, "RPBE": -0.15}, "r²SCAN's_range": [-1.37, 0.82], "r²SCAN's_standard_error": 0.35, "methods'_agreement_beyond_0.05_eV": {"on_each_member's_sign": {"agree": 5, "disagree": 1}, "on_each_pair's_order": {"agree": 15, "disagree": 0}}}, "barrier_eV": {"count": 6, "mean": {"r²SCAN": 1.18, "PBEsol": 1.17, "RPBE": 1.07}, "r²SCAN's_range": [0.47, 1.88], "r²SCAN's_standard_error": 0.21, "methods'_agreement_beyond_0.05_eV": {"on_each_member's_sign": {"agree": 6, "disagree": 0}, "on_each_pair's_order": {"agree": 13, "disagree": 0, "too_close_to_tell": 2}}}, "top_over_the_element_eV": {"count": 6, "mean": {"r²SCAN": 0.97, "PBEsol": 0.69, "RPBE": 0.92}, "r²SCAN's_range": [0.17, 1.69], "r²SCAN's_standard_error": 0.21, "methods'_agreement_beyond_0.05_eV": {"on_each_member's_sign": {"agree": 6, "disagree": 0}, "on_each_pair's_order": {"agree": 12, "disagree": 1, "too_close_to_tell": 2}}}}, "voids": [{"cell": 1, "solution_energy_eV": {"r²SCAN": 0.82, "PBEsol": 0.53, "RPBE": 0.84}, "barrier_eV": {"r²SCAN": 0.87, "PBEsol": 0.68, "RPBE": 0.8}, "top_over_the_element_eV": {"r²SCAN": 1.69, "PBEsol": 1.21, "RPBE": 1.64}, "end_over_start_eV": {"r²SCAN": -0.68, "PBEsol": -0.7, "RPBE": -0.58}, "log10_of_the_hop's_rate_per_s": {"100 °C": {"r²SCAN": 1.2, "PBEsol": 3.7, "RPBE": 2.1, "spread": 2.5}, "400 °C": {"r²SCAN": 6.7, "PBEsol": 8.1, "RPBE": 7.2, "spread": 1.4}}, "in_r²SCAN": {"start's_distance_from_the_void_Å": 1.9, "at_the_start": {"neighbours": {"N": {"count": 3, "shortest_Å": 1.62, "mean_Å": 1.66}, "Zr": {"count": 5, "shortest_Å": 2.47, "mean_Å": 2.73}}, "charge_e": null, "moment_μB": 0.0, "atoms_near": "N 0.03 1.40 0.81; N -0.51 -1.34 0.85; N -0.23 -0.06 -1.68; Zr -1.43 -1.80 -0.92; Zr -0.56 2.06 -1.26; Zr 0.34 0.07 2.61; Zr 1.43 -2.50 0.46; N 2.05 -1.12 2.02; N -2.51 1.73 -0.47; Zr 1.54 -1.23 -2.44; N 0.36 -2.78 -1.46; N 2.92 -1.27 -0.67; Zr -1.95 2.15 1.53"}, "host_atoms_displaced_over_1_Å_at_the_start": {}, "rise_in_the_cell's_pressure_on_insertion_GPa": 0.17, "estimated_change_at_a_relaxed_volume_eV": {"solution_energy": 0.0, "barrier": 0.0}, "at_the_top": {"neighbours": {"N": {"count": 2, "shortest_Å": 1.69, "mean_Å": 1.69}, "Zr": {"count": 5, "shortest_Å": 2.52, "mean_Å": 2.74}}, "charge_e": null, "moment_μB": 0.0, "cell's_moment_μB": 0.5, "atoms_near": "N -0.64 1.33 -0.81; N 0.99 -1.35 0.28; N 1.69 1.43 0.41; N -1.67 -1.43 -1.11; Zr 0.46 -1.83 -1.68; Zr -0.18 2.20 1.23; Zr 1.33 1.69 -1.69; Zr 2.04 -0.02 1.95; N 1.51 -0.22 -2.68; Zr -2.26 0.37 -2.09; N -2.21 1.30 1.76; N 0.30 1.00 2.96; Zr 0.52 -2.93 1.78; N -1.46 -2.04 2.41"}, "moving_most_across_the_top": "the guest", "at_the_end": {"neighbours": {"N": {"count": 3, "shortest_Å": 1.68, "mean_Å": 1.72}, "Zr": {"count": 4, "shortest_Å": 2.6, "mean_Å": 2.75}}, "charge_e": null, "moment_μB": 0.0, "cell's_moment_μB": 0.7}, "jump_Å": 3.05, "neighbours_left_behind": 6, "other_atoms_that_moved_over_1_Å": [], "band": [[0.0, 0.0], [0.5, 0.4], [1.0, 0.66], [1.4, 0.48], [1.9, 0.95], [2.2, 0.44], [2.5, 0.25], [2.7, 0.3], [3.0, -0.4], [3.0, -0.62]], "other_bands'_tops_eV": ["0.95", "0.95", "0.72 (to no well)", "0.98 (to no well)", "1.24 (unfinished)"], "moved_with_spin": false, "rise_in_the_cell's_pressure_from_start_to_top_GPa": -0.22}}, {"cell": 1, "solution_energy_eV": {"r²SCAN": 0.09, "PBEsol": -0.14, "RPBE": 0.17}, "barrier_eV": {"r²SCAN": 0.89, "PBEsol": 0.95, "RPBE": 0.84}, "top_over_the_element_eV": {"r²SCAN": 0.98, "PBEsol": 0.82, "RPBE": 1.01}, "end_over_start_eV": {"r²SCAN": 0.8, "PBEsol": 0.91, "RPBE": 0.76}, "log10_of_the_hop's_rate_per_s": {"100 °C": {"r²SCAN": 0.9, "PBEsol": 0.0, "RPBE": 1.5, "spread": 1.5}, "400 °C": {"r²SCAN": 6.5, "PBEsol": 6.0, "RPBE": 6.9, "spread": 0.9}}, "in_r²SCAN": {"start's_distance_from_the_void_Å": 1.8, "at_the_start": {"neighbours": {"N": {"count": 3, "shortest_Å": 1.69, "mean_Å": 1.71}, "Zr": {"count": 6, "shortest_Å": 2.58, "mean_Å": 2.85}}, "charge_e": null, "moment_μB": 0.0, "cell's_moment_μB": 0.1, "atoms_near": "N -1.69 0.15 0.05; N 0.30 0.10 -1.67; N 1.33 0.24 1.07; Zr 1.93 1.45 -0.91; Zr -1.42 -1.35 -1.87; Zr -1.33 1.73 -1.71; Zr 0.54 -1.25 2.53; Zr -2.14 0.95 1.96; Zr -2.18 -2.03 1.01; N -1.59 -0.92 2.84; Zr 1.42 2.19 2.16; Zr 1.77 -1.18 -2.72; N 3.26 -0.51 -1.23; Si 0.32 3.49 -0.32; N -0.53 2.06 2.87"}, "host_atoms_displaced_over_1_Å_at_the_start": {}, "rise_in_the_cell's_pressure_on_insertion_GPa": 0.15, "estimated_change_at_a_relaxed_volume_eV": {"solution_energy": 0.0, "barrier": 0.0}, "at_the_top": {"neighbours": {"N": {"count": 2, "shortest_Å": 1.64, "mean_Å": 1.67}, "Si": {"count": 1, "shortest_Å": 2.41, "mean_Å": 2.41}, "Zr": {"count": 4, "shortest_Å": 2.54, "mean_Å": 2.7}}, "charge_e": null, "moment_μB": 0.0, "cell's_moment_μB": 0.9, "atoms_near": "N -0.67 0.42 1.44; N 1.22 -1.18 -0.03; Si 0.01 1.99 -1.36; Zr 1.55 -0.17 -2.00; Zr 2.26 0.38 1.16; Zr -2.53 -0.58 0.74; N -2.11 -1.33 -1.20; Zr 0.25 -2.67 1.33; N 0.07 3.10 -0.01; Zr -1.71 0.24 -2.76; Zr -1.63 2.51 1.38; N -1.89 -2.44 1.60; N 1.38 2.06 -2.44; Zr -0.20 0.86 3.49"}, "moving_most_across_the_top": "Zr, 2.6 Å from the guest", "at_the_end": {"neighbours": {"N": {"count": 2, "shortest_Å": 1.63, "mean_Å": 1.66}, "Si": {"count": 1, "shortest_Å": 2.43, "mean_Å": 2.43}, "Zr": {"count": 4, "shortest_Å": 2.57, "mean_Å": 2.74}}, "charge_e": null, "moment_μB": 0.0, "cell's_moment_μB": 0.9}, "jump_Å": 2.16, "neighbours_left_behind": 5, "other_atoms_that_moved_over_1_Å": ["Zr 1.5"], "band": [[0.0, 0.0], [0.4, 0.37], [0.8, 0.56], [1.4, 0.45], [1.6, 0.72], [1.9, 0.98], [2.2, 0.93]], "other_bands'_tops_eV": ["1.23", "1.93 (unfinished)", "1.94 (unfinished)", "2.21 (unfinished)"], "moved_with_spin": false, "rise_in_the_cell's_pressure_from_start_to_top_GPa": -0.11}}, {"cell": 2, "doubts": ["Some of these results are doubtful; see the notes after them."], "solution_energy_eV": {"r²SCAN": -0.73, "PBEsol": -1.07, "RPBE": -0.72}, "barrier_eV": {"r²SCAN": 1.42, "PBEsol": 1.42, "RPBE": 1.32}, "top_over_the_element_eV": {"r²SCAN": 0.69, "PBEsol": 0.35, "RPBE": 0.6}, "end_over_start_eV": {"r²SCAN": 1.14, "PBEsol": 1.22, "RPBE": 1.11}, "log10_of_the_hop's_rate_per_s": {"100 °C": {"r²SCAN": -6.4, "PBEsol": -6.3, "RPBE": -5.0, "spread": 1.4}, "400 °C": {"r²SCAN": 2.5, "PBEsol": 2.5, "RPBE": 3.2, "spread": 0.7}}, "host_settled_by_eV": {"r²SCAN": 0.36}, "in_r²SCAN": {"start's_distance_from_the_void_Å": 2.2, "at_the_start": {"neighbours": {"N": {"count": 3, "shortest_Å": 1.61, "mean_Å": 1.65}, "Si": {"count": 2, "shortest_Å": 2.31, "mean_Å": 2.36}, "Zr": {"count": 4, "shortest_Å": 2.59, "mean_Å": 2.68}}, "charge_e": null, "moment_μB": 0.0, "atoms_near": "N -1.22 0.62 0.84; N -0.20 -0.24 -1.62; N 0.85 -1.17 0.86; Si 1.49 0.51 -1.69; Si 2.35 -0.18 0.54; Zr -1.25 -1.42 1.76; Zr 0.55 -2.29 -1.13; Zr -2.44 0.36 -1.05; Zr -0.12 1.74 2.26; N 2.30 1.39 1.31"}, "host_atoms_displaced_over_1_Å_at_the_start": {"N": 1, "Zr": 1}, "rise_in_the_cell's_pressure_on_insertion_GPa": 0.28, "estimated_change_at_a_relaxed_volume_eV": {"solution_energy": 0.01, "barrier": 0.0}, "at_the_top": {"neighbours": {"N": {"count": 3, "shortest_Å": 1.69, "mean_Å": 1.83}, "Si": {"count": 2, "shortest_Å": 2.27, "mean_Å": 2.31}, "Zr": {"count": 3, "shortest_Å": 2.64, "mean_Å": 2.83}}, "charge_e": null, "moment_μB": 0.0, "cell's_moment_μB": 0.4, "atoms_near": "N 0.00 -1.58 0.61; N 1.00 0.68 1.21; N -2.04 0.38 0.22; Si 0.36 0.33 -2.21; Si 1.33 -1.00 1.66; Zr -1.25 1.60 1.69; N -1.26 -0.54 -2.47; Zr -0.39 -2.33 -1.69; Zr -2.21 -1.62 1.05; Si 1.73 2.08 1.98; N -1.50 -0.14 3.14; N 1.68 -2.98 -1.08"}, "moving_most_across_the_top": "the guest", "at_the_end": {"neighbours": {"N": {"count": 2, "shortest_Å": 1.68, "mean_Å": 1.69}, "Si": {"count": 2, "shortest_Å": 2.26, "mean_Å": 2.26}, "Zr": {"count": 2, "shortest_Å": 3.1, "mean_Å": 3.12}}, "charge_e": null, "moment_μB": 0.0, "cell's_moment_μB": 0.5}, "jump_Å": 2.14, "neighbours_left_behind": 4, "other_atoms_that_moved_over_1_Å": ["Si 2.4", "N 1.3"], "band": [[0.0, 0.0], [0.1, 0.47], [0.6, 1.19], [1.0, 1.39], [1.3, 1.41], [1.8, 1.19], [2.1, 1.12]], "other_bands'_tops_eV": ["2.03", "2.05", "2.23", "1.98 (unfinished)", "2.26 (unfinished)", "2.17 (unfinished)"], "moved_with_spin": false, "rise_in_the_cell's_pressure_from_start_to_top_GPa": 0.28}, "notes_on_the_results": {"doubts": ["The host settled by 0.4 eV around this guest, so its cell is no longer quite the one that other guests met."]}}, {"cell": 2, "solution_energy_eV": {"r²SCAN": -0.68, "PBEsol": -1.0, "RPBE": -0.59}, "barrier_eV": {"r²SCAN": 1.88, "PBEsol": 1.88, "RPBE": 1.6}, "top_over_the_element_eV": {"r²SCAN": 1.2, "PBEsol": 0.89, "RPBE": 1.01}, "end_over_start_eV": {"r²SCAN": 1.54, "PBEsol": 1.52, "RPBE": 1.3}, "log10_of_the_hop's_rate_per_s": {"100 °C": {"r²SCAN": -12.5, "PBEsol": -12.5, "RPBE": -8.8, "spread": 3.7}, "400 °C": {"r²SCAN": -0.9, "PBEsol": -0.9, "RPBE": 1.1, "spread": 2.0}}, "in_r²SCAN": {"start's_distance_from_the_void_Å": 2.2, "at_the_start": {"neighbours": {"N": {"count": 3, "shortest_Å": 1.74, "mean_Å": 1.77}, "Si": {"count": 1, "shortest_Å": 2.47, "mean_Å": 2.47}, "Zr": {"count": 4, "shortest_Å": 2.67, "mean_Å": 2.76}}, "charge_e": null, "moment_μB": 0.0, "atoms_near": "N 0.22 0.04 -1.73; N -1.17 1.19 0.52; N -0.44 -1.74 0.32; Si 1.28 -0.33 2.09; Zr -2.20 -0.16 -1.50; Zr -1.81 -0.84 1.83; Zr 0.53 -2.19 -1.58; Zr 0.49 2.18 1.90; Si 1.53 1.06 -2.38; Zr -0.96 2.93 -1.05; N -3.10 -1.12 0.15; Zr 1.13 -3.11 1.19; N 1.37 2.71 -1.81; N 2.48 -2.48 -0.57"}, "host_atoms_displaced_over_1_Å_at_the_start": {}, "rise_in_the_cell's_pressure_on_insertion_GPa": -0.24, "estimated_change_at_a_relaxed_volume_eV": {"solution_energy": 0.0, "barrier": -0.01}, "at_the_top": {"neighbours": {"N": {"count": 1, "shortest_Å": 1.59, "mean_Å": 1.59}, "Si": {"count": 1, "shortest_Å": 2.13, "mean_Å": 2.13}, "Zr": {"count": 3, "shortest_Å": 2.7, "mean_Å": 2.75}}, "charge_e": null, "moment_μB": 0.0, "atoms_near": "N -0.01 1.08 -1.16; Si -0.83 -1.03 1.67; N 1.97 -0.18 1.30; Si -0.56 0.21 -2.64; Zr 1.67 -2.09 0.40; Zr 2.60 0.90 -0.38; Zr -1.70 1.51 1.60; Si 0.01 2.79 -0.66; N 2.55 -1.09 -1.43; N 1.57 2.82 0.15; N -2.04 -0.74 -2.43; N 0.18 2.03 2.65; N -1.51 3.03 0.13; N 0.38 -3.28 -0.93; Zr 1.29 0.32 3.17; N -3.41 0.70 0.38"}, "moving_most_across_the_top": "the guest", "at_the_end": {"neighbours": {"N": {"count": 2, "shortest_Å": 1.67, "mean_Å": 1.68}, "Si": {"count": 1, "shortest_Å": 2.17, "mean_Å": 2.17}, "Zr": {"count": 4, "shortest_Å": 2.63, "mean_Å": 2.73}}, "charge_e": null, "moment_μB": 0.0}, "jump_Å": 2.58, "neighbours_left_behind": 6, "other_atoms_that_moved_over_1_Å": ["N 1.7"], "band": [[0.0, 0.0], [0.2, 0.37], [0.6, 0.6], [0.8, 0.53], [0.9, 0.89], [1.3, 1.26], [1.7, 1.75], [2.2, 1.86], [2.5, 1.66], [2.6, 1.57]], "other_bands'_tops_eV": ["2.07", "2.24", "2.07 (unfinished)", "2.29 (unfinished)", "2.63 (unfinished)"], "moved_with_spin": false, "rise_in_the_cell's_pressure_from_start_to_top_GPa": 0.84}}, {"cell": 3, "solution_energy_eV": {"r²SCAN": -1.37, "PBEsol": -1.48, "RPBE": -1.16}, "barrier_eV": {"r²SCAN": 1.54, "PBEsol": 1.55, "RPBE": 1.35}, "top_over_the_element_eV": {"r²SCAN": 0.17, "PBEsol": 0.06, "RPBE": 0.19}, "end_over_start_eV": {"r²SCAN": 1.09, "PBEsol": 1.05, "RPBE": 0.84}, "log10_of_the_hop's_rate_per_s": {"100 °C": {"r²SCAN": -7.9, "PBEsol": -8.0, "RPBE": -5.3, "spread": 2.7}, "400 °C": {"r²SCAN": 1.6, "PBEsol": 1.6, "RPBE": 3.1, "spread": 1.5}}, "host_settled_by_eV": {"r²SCAN": 0.12}, "in_r²SCAN": {"start's_distance_from_the_void_Å": 1.1, "at_the_start": {"neighbours": {"N": {"count": 3, "shortest_Å": 1.65, "mean_Å": 1.69}, "Zr": {"count": 2, "shortest_Å": 2.75, "mean_Å": 2.82}}, "charge_e": null, "moment_μB": 0.0, "atoms_near": "N 1.25 -0.12 -1.07; N 0.07 0.29 1.66; N -1.45 -0.37 -0.87; Si -0.85 -1.03 2.27; Si 2.62 0.59 -0.19; Zr -1.92 1.73 -0.94; Zr -0.36 -0.83 -2.75; N -0.91 -2.59 1.39; Si 0.30 3.13 -0.11; Zr -2.72 -1.72 -0.04; Zr 2.25 -2.12 -1.11; Zr -1.05 2.18 2.28; Zr 1.58 1.98 -2.34; N -2.59 -0.94 2.07; Zr 2.13 1.44 2.47; N -2.82 1.96 0.98"}, "host_atoms_displaced_over_1_Å_at_the_start": {"N": 2}, "rise_in_the_cell's_pressure_on_insertion_GPa": 0.11, "estimated_change_at_a_relaxed_volume_eV": {"solution_energy": 0.0, "barrier": -0.01}, "at_the_top": {"neighbours": {"N": {"count": 3, "shortest_Å": 1.66, "mean_Å": 1.76}, "Zr": {"count": 3, "shortest_Å": 2.51, "mean_Å": 2.66}}, "charge_e": null, "moment_μB": 0.0, "atoms_near": "N 0.01 -0.72 1.49; N -1.35 0.91 -0.62; N 0.58 -1.07 -1.42; N 1.47 1.37 -0.68; Zr -0.12 0.66 -2.42; Zr 2.56 -0.56 -0.60; Si -0.45 0.52 2.64; Zr -2.77 -0.24 0.20; N -2.13 -2.29 -0.55; N 0.42 1.98 2.50; N -2.24 0.37 2.36; Zr -0.09 -3.05 -1.43; Zr 0.65 -2.71 1.90; Si 2.69 2.09 0.38; Zr -1.54 3.06 -0.44; N 2.35 -2.53 0.69"}, "moving_most_across_the_top": "the guest", "at_the_end": {"neighbours": {"N": {"count": 3, "shortest_Å": 1.68, "mean_Å": 1.7}, "Zr": {"count": 4, "shortest_Å": 2.62, "mean_Å": 2.78}}, "charge_e": null, "moment_μB": 0.0}, "jump_Å": 2.95, "neighbours_left_behind": 4, "other_atoms_that_moved_over_1_Å": [], "band": [[0.0, 0.0], [0.3, 0.37], [0.7, 0.68], [1.0, 1.11], [1.6, 1.55], [2.0, 1.36], [2.6, 1.18], [3.0, 1.06]], "other_bands'_tops_eV": ["1.55", "1.90 (unfinished)", "2.10 (unfinished)", "2.29 (unfinished)", "2.39 (unfinished)"], "moved_with_spin": false, "rise_in_the_cell's_pressure_from_start_to_top_GPa": 0.32}}, {"cell": 3, "solution_energy_eV": {"r²SCAN": 0.6, "PBEsol": 0.27, "RPBE": 0.56}, "barrier_eV": {"r²SCAN": 0.47, "PBEsol": 0.52, "RPBE": 0.5}, "top_over_the_element_eV": {"r²SCAN": 1.08, "PBEsol": 0.79, "RPBE": 1.06}, "end_over_start_eV": {"r²SCAN": 0.01, "PBEsol": 0.15, "RPBE": 0.1}, "log10_of_the_hop's_rate_per_s": {"100 °C": {"r²SCAN": 6.5, "PBEsol": 5.9, "RPBE": 6.1, "spread": 0.6}, "400 °C": {"r²SCAN": 9.6, "PBEsol": 9.3, "RPBE": 9.4, "spread": 0.3}}, "in_r²SCAN": {"start's_distance_from_the_void_Å": 1.0, "at_the_start": {"neighbours": {"N": {"count": 2, "shortest_Å": 1.67, "mean_Å": 1.67}, "Zr": {"count": 5, "shortest_Å": 2.61, "mean_Å": 2.83}}, "charge_e": null, "moment_μB": 0.0, "atoms_near": "N 0.29 1.42 -0.82; N -0.94 -1.11 -0.84; Si 0.46 -1.25 2.15; Zr -1.92 -1.26 1.23; Zr 0.53 -0.21 -2.56; Zr -1.76 2.27 0.46; Zr 1.60 2.39 0.48; Zr 0.16 -2.99 -0.86; N -0.12 2.54 1.83; N -2.83 0.79 1.58; Zr -0.77 1.02 3.23; N -1.50 0.75 -3.06; N 3.20 1.10 1.00; N 2.62 0.02 -2.39"}, "host_atoms_displaced_over_1_Å_at_the_start": {}, "rise_in_the_cell's_pressure_on_insertion_GPa": 0.27, "estimated_change_at_a_relaxed_volume_eV": {"solution_energy": 0.0, "barrier": 0.0}, "at_the_top": {"neighbours": {"N": {"count": 2, "shortest_Å": 1.61, "mean_Å": 1.61}, "Zr": {"count": 5, "shortest_Å": 2.45, "mean_Å": 2.72}}, "charge_e": null, "moment_μB": 0.0, "atoms_near": "N -0.12 -1.57 -0.34; N 1.12 1.13 -0.29; N -0.66 0.38 -2.32; Zr 1.43 -0.64 -1.88; Zr -0.95 1.93 1.23; Zr -1.04 -1.43 1.79; Zr -1.80 -1.59 -1.78; N -1.33 2.72 -0.68; Zr 0.45 2.45 -1.93; N -3.06 -0.25 -0.75; Zr 2.37 1.96 1.12; N -2.07 0.42 2.52; N 0.71 2.15 2.53; Zr -2.58 1.48 -1.91; Zr 0.98 -3.39 -0.23"}, "moving_most_across_the_top": "the guest", "at_the_end": {"neighbours": {"N": {"count": 3, "shortest_Å": 1.63, "mean_Å": 1.66}, "Zr": {"count": 5, "shortest_Å": 2.47, "mean_Å": 2.77}}, "charge_e": null, "moment_μB": 0.0}, "jump_Å": 2.56, "neighbours_left_behind": 3, "other_atoms_that_moved_over_1_Å": [], "band": [[0.0, 0.0], [0.5, 0.2], [1.1, 0.43], [1.8, 0.19], [1.8, 0.04], [2.0, 0.29], [2.6, 0.04]], "other_bands'_tops_eV": ["0.57", "0.69", "0.71 (unfinished)", "1.02 (unfinished)", "1.04 (unfinished)"], "moved_with_spin": false, "rise_in_the_cell's_pressure_from_start_to_top_GPa": 0.14}}], "run_times": ["a search for paths on the learned potential PET-MAD-S 1.6 (113 atoms): 1,972 s on 16 vCPUs (Intel Xeon).", "r²SCAN relaxations and elastic bands in our DFT code, for a guest in a void, 14 runs (113 atoms): 39 to 92 s each on one H100.", "searches for saddles and their ends with a learned potential, and not DFT, 7 runs (113 atoms): 67 to 165 s each on one shared H100.", "searches for lower electronic states, and single points in r²SCAN, PBEsol and RPBE, in our DFT code, 8 runs (112 to 113 atoms): 28 to 142 s each on one H100.", "a search for paths on the learned potential PET-MAD-S 1.6 (113 atoms): 1,664 s on 4 vCPUs (AMD EPYC).", "r²SCAN relaxation of an element's crystal in our DFT code (2 atoms): 7 s on 8 vCPUs (AMD EPYC).", "PBEsol relaxation of an element's crystal in our DFT code (2 atoms): 6 s on 8 vCPUs (AMD EPYC).", "RPBE relaxation of an element's crystal in our DFT code (2 atoms): 6 s on 8 vCPUs (AMD EPYC).", "searches for lower electronic states, and single points in r²SCAN, PBEsol and RPBE, in our DFT code, 3 runs (112 atoms): 25 to 44 s each on one H200."]}